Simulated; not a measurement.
{"material": "amorphous Zn₇₂Si₂₈ oxide", "family": "amorphous oxide semiconductors", "design": {"base": "Zn", "second": "Si", "second_percent": 28, "third": null, "third_percent": 0, "fourth": null, "fourth_percent": 0}, "nominal_atomic_percent": {"O": 56.14, "Si": 12.28, "Zn": 31.58}, "method": "One cell of this glass, which learned potentials quenched from the melt and DFT then relaxed. One cell's values scatter about the glass's. Springs kept the hot anions from pairing. So fast a quench leaves more disorder than a real glass has, and the composition may really crystallise or unmix. VASP then calculated the cells in r²SCAN+rVV10 at one k-point, without spin. A cell counts as relaxed if no force is over 0.15 eV/Å. A learned potential proposes how the ions follow a strain or a field, and directions in which it slides are pinned. That can leave one cell's modulus a fifth too high. The moduli are Voigt's averages, an upper bound. Neighbours are counted within 1.32 times the cation's usual distance to its three nearest anions, and their means are over the cations. The mean bond length averages each kind of bond's median. The formation energy is from the elements' crystals and molecules, whose runs had their own cutoff and k-meshes, with no correction. The electrons' responses are plain r²SCAN's. ε∞ is from our DFT code, by perturbation theory on a 3×3×3 mesh, with the cells as VASP had relaxed them. The ions' part of κ is VASP's, with Born charges from a finite field at one k-point. The spectrum is VASP's, of independent electrons on a 3×3×3 mesh, with the empty bands raised by HSE06's shift. Tauc's line is fitted where α is 30,000 to 200,000 per cm, and no gap is given where it ends well below the cells' lowest transitions. The index is at 633 nm, from our DFT code's ε∞, with that spectrum's dispersion.", "check_against_measurements": {"summary": "Against measurements on dense films and bulk glasses of oxides and oxynitrides, this method's mean error, and its root-mean-square error in a change, were: density 1% low and 5% (45 cases); Young's modulus 18% low and 21% (29 cases); index 1% high and 3% (34 cases); dielectric constant κ 3% low and 37% (76 cases); Tauc gap 13% low and 23% (31 cases, and 1 with no value). Over amorphous materials of all sorts, they were 1% high and 2% for 50 bond lengths, and 1% high and 13% for 53 coordination numbers. No formation energy or thermal conductivity was compared. Those cases had ε∞ from VASP's finite field at one k-point, so the index and κ with our DFT code's ε∞ haven't been compared with measurements.", "properties": {"density": {"bar": "met", "least_change_taken_as_resolved": "12%"}, "Young's modulus": {"bar": "missed, with an error in a change of 21% (23% among films), against a bar of 11% and 64% for predicting no change", "least_change_taken_as_resolved": "26%"}, "refractive index": {"bar": "missed, with an error in a change of 4.1% among films, against a bar of 3.5% and 19% for predicting no change", "least_change_taken_as_resolved": "7%"}, "dielectric constant κ": {"bar": "missed, with an error in a change of 37% (45% among films), against a bar of 15% and 90% for predicting no change", "least_change_taken_as_resolved": "57%"}, "mean bond length": {"bar": "missed, with an error in a change of 2.7% among films, against a bar of 2% and 22% for predicting no change", "least_change_taken_as_resolved": "4%"}, "mean coordination number": {"bar": "missed, with an error in a change of 13% (15% among films), against a bar of 10% and 69% for predicting no change", "least_change_taken_as_resolved": "17%"}}}, "atoms_in_the_cell": {"O": 55, "Si": 12, "Zn": 31}, "density_g_per_cm3": 4.526, "youngs_modulus_gpa": 90.448, "mean_coordination": 4.093, "mean_bond_length_angstrom": 1.893, "formation_energy_ev_per_atom": -2.068, "static_dielectric_constant": 9.434, "refractive_index": 1.847, "bulk_modulus_gpa": 85.351, "shear_modulus_gpa": 34.173, "electronic_dielectric_constant": 3.317, "hse06_gap_between_levels_at_gamma_ev": 3.411, "failures": [], "structure_from_the_learned_potential": {"cubic_cell_side_angstrom": 10.655, "positions_angstrom": {"O": [[9.466, 6.845, 7.392], [9.46, 4.315, 5.021], [1.733, 4.009, 3.828], [7.072, 5.667, 6.566], [9.509, 8.294, 9.675], [3.359, 8.591, 1.173], [8.324, 10.193, 3.387], [5.851, 10.639, 4.523], [5.453, 9.272, 10.283], [7.135, 1.974, 3.761], [9.168, 3.935, 2.219], [10.329, 0.845, 1.055], [4.607, 5.574, 7.816], [6.482, 4.821, 3.868], [4.598, 5.735, 2.488], [5.314, 0.715, 7.825], [5.367, 2.073, 0.093], [7.191, 7.294, 8.85], [0.651, 9.48, 3.585], [10.167, 6.637, 3.114], [8.01, 2.596, 10.428], [3.402, 4.041, 9.685], [5.352, 8.129, 6.923], [4.719, 3.113, 2.782], [8.267, 3.093, 7.573], [10.071, 9.632, 5.99], [1.045, 6.963, 9.329], [4.869, 10.452, 2.102], [3.093, 1.795, 4.677], [2.536, 1.658, 8.251], [8.065, 0.745, 5.842], [4.219, 6.172, 5.408], [8.271, 7.667, 4.846], [2.078, 6.722, 2.53], [9.86, 0.665, 7.894], [6.058, 4.164, 9.379], [0.458, 1.683, 4.1], [2.865, 7.524, 7.34], [7.791, 9.509, 7.523], [1.229, 7.092, 5.376], [2.212, 1.875, 2.134], [0.254, 5.47, 0.963], [5.924, 8.334, 3.282], [4.745, 6.297, 10.357], [1.123, 9.722, 9.707], [3.58, 9.173, 4.142], [5.275, 2.794, 6.14], [3.373, 0.348, 0.084], [6.528, 4.22, 1.252], [7.664, 7.112, 1.382], [0.508, 8.143, 1.033], [0.156, 3.059, 9.888], [2.168, 10.406, 6.456], [0.757, 4.599, 7.659], [8.897, 5.586, 9.639]], "Si": [[6.543, 3.161, 10.65], [4.594, 5.036, 9.356], [5.562, 4.45, 2.548], [7.445, 0.507, 4.322], [0.446, 8.293, 10.036], [1.911, 2.35, 3.678], [8.796, 7.082, 8.871], [4.276, 6.919, 6.939], [8.971, 10.39, 6.877], [4.312, 9.781, 0.651], [0.557, 6.742, 1.882], [5.004, 9.621, 3.537]], "Zn": [[10.279, 8.076, 4.679], [1.823, 3.346, 8.768], [1.006, 6.584, 7.332], [9.306, 2.156, 9.004], [7.903, 8.136, 2.972], [8.098, 3.579, 3.818], [2.197, 8.833, 2.726], [2.363, 5.821, 4.373], [9.946, 3.787, 6.792], [2.47, 8.648, 5.783], [3.552, 6.643, 1.153], [0.203, 5.094, 9.694], [5.466, 6.682, 3.995], [1.208, 0.128, 8.108], [1.426, 0.546, 0.486], [9.825, 2.673, 0.94], [6.408, 7.486, 10.639], [5.651, 4.605, 5.914], [7.562, 4.828, 8.243], [5.062, 2.099, 4.363], [4.218, 1.493, 9.254], [6.722, 1.914, 7.098], [0.819, 0.12, 5.144], [8.753, 5.975, 5.592], [3.547, 1.255, 6.57], [4.0, 1.885, 1.481], [8.705, 5.54, 1.15], [7.265, 7.784, 6.608], [5.914, 9.568, 8.301], [10.121, 0.123, 2.749], [10.59, 4.578, 3.402]]}}, "structure_relaxed_by_dft": {"cubic_cell_side_angstrom": 10.598, "positions_angstrom": {"O": [[8.85, 6.934, 7.295], [9.199, 4.248, 5.058], [1.494, 4.083, 4.071], [6.734, 5.139, 6.634], [9.411, 8.259, 9.569], [3.392, 8.695, 1.342], [8.344, 10.08, 3.309], [6.028, 10.294, 4.733], [5.581, 9.445, 0.103], [6.955, 1.806, 3.585], [9.25, 3.827, 2.234], [10.348, 0.827, 0.868], [4.393, 5.35, 7.881], [6.476, 4.681, 3.915], [4.766, 5.95, 2.553], [5.678, 0.653, 8.181], [5.18, 2.102, 0.289], [6.92, 7.708, 9.007], [0.628, 9.425, 3.476], [10.132, 6.689, 3.017], [7.864, 2.454, 10.429], [3.285, 4.073, 9.968], [5.553, 7.524, 6.184], [4.463, 3.361, 2.673], [8.266, 2.886, 7.634], [10.146, 9.601, 5.945], [0.941, 6.858, 9.045], [4.77, 10.581, 2.473], [2.929, 1.777, 4.336], [2.7, 1.732, 8.158], [8.229, 0.848, 5.671], [4.057, 5.655, 5.36], [8.226, 7.537, 4.763], [2.055, 6.629, 2.458], [10.02, 0.84, 7.778], [5.93, 4.096, 9.462], [0.321, 1.671, 3.924], [3.124, 7.429, 7.251], [7.923, 9.699, 7.49], [1.268, 7.118, 5.359], [1.812, 2.538, 1.926], [0.176, 5.451, 0.82], [5.93, 8.253, 3.113], [4.696, 6.323, 10.358], [1.182, 9.562, 9.404], [3.657, 8.944, 4.263], [5.173, 2.283, 5.852], [3.297, 0.435, 0.24], [6.549, 4.196, 1.328], [7.72, 6.998, 1.364], [0.602, 8.063, 0.844], [0.181, 3.122, 9.799], [2.25, 10.466, 6.304], [0.743, 4.524, 7.529], [8.592, 5.629, 9.533]], "Si": [[6.45, 3.07, 0.108], [4.521, 5.003, 9.448], [5.539, 4.551, 2.576], [7.45, 0.428, 4.268], [0.421, 8.191, 9.8], [1.694, 2.526, 3.57], [8.45, 7.159, 8.847], [4.374, 6.545, 6.756], [9.119, 10.508, 6.775], [4.323, 9.972, 0.966], [0.554, 6.696, 1.75], [5.068, 9.468, 3.682]], "Zn": [[10.211, 8.008, 4.67], [1.831, 3.344, 8.725], [1.284, 6.414, 7.18], [9.252, 2.021, 9.203], [7.929, 8.066, 2.9], [8.054, 3.359, 3.695], [2.232, 8.732, 2.868], [2.372, 5.797, 4.33], [9.846, 3.607, 6.736], [2.584, 8.637, 5.887], [3.606, 6.756, 1.255], [0.002, 5.096, 9.478], [5.6, 6.711, 4.262], [1.328, 0.234, 7.961], [1.404, 0.226, 0.329], [10.501, 2.805, 1.123], [6.264, 7.508, 0.281], [5.466, 4.138, 5.687], [7.473, 4.552, 8.257], [4.891, 1.863, 3.825], [4.281, 1.309, 9.26], [6.721, 1.782, 7.042], [0.903, 0.13, 4.949], [8.239, 5.809, 5.669], [3.465, 1.442, 6.312], [3.472, 2.842, 1.021], [8.598, 5.335, 1.131], [7.366, 8.159, 6.437], [6.463, 9.682, 8.898], [10.046, 0.136, 2.583], [10.343, 4.785, 3.588]]}}, "run_times": ["r²SCAN response to a field in our DFT code, 4 runs (98 atoms): 23 to 31 s each on one H100."]}